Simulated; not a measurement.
{"formula": "K2SrZrSe4", "space_group": "P2/m", "property": "orbital make-up of the electronic states", "method": {"name": "r²SCAN+rVV10, with Löwdin's projections of the states", "program": "our DFT code", "known_error": "In our tests on 61 crystals, our DFT code and VASP agreed within 0.05 eV on a centre and 1 point on a share nine times in ten, but another choice of orbitals often changes a share by 10 to 60% of itself, and typically moves a centre by 0.1 eV, or by 0.3 for an early metal's d and 0.7 for a metal's p."}, "notes": ["Our DFT code projects the states on free atoms' orbitals, made orthogonal by Löwdin's method, and our own script averages over energy, so counts and shares are approximate.", "A shell's centre is the mean energy of the middle 80% of its filled states, over all its element's atoms, and its marks are the means around their 10% and 90% points. Its count includes its share of the bonds, so a formally empty shell has one too.", "Energies are from the valence-band top, and states are counted down to −17 eV. A shell may have gaps between its marks, so its centre is a mean and needn't be a level. Weight in a distant band can pull a mark far out, and the centre too.", "The shares of the highest filled and the lowest empty state are means over any states that are degenerate with them. Those within 0.3 eV can differ, since a flatter band nearby can outweigh that state.", "The rest of the states lies in shells that aren't named, such as most elements' outer s, or in no orbital, as between the atoms. Most metals' empty p shells aren't projected on, so their neighbours' counts and shares take in part of that weight.", "The empty d shell of Sr is projected on for the shares, and not for the counts.", "The d shell of Sr is wide enough to take in part of the neighbours' states, so its weight in the filled states can be too high.", "These states are calculated without spin–orbit coupling, which would split Se 4p."], "caution": "The crystal's structure or ground state is in some doubt; see the notes after the results.", "structure": {"cell": {"a": 7.411, "b": 4.153, "c": 7.875, "beta": 107.21}, "sites": [["K", "1a", 0, 0, 0], ["K", "1e", 0.5, 0.5, 0], ["Sr", "1f", 0, 0.5, 0.5], ["Zr", "1g", 0.5, 0, 0.5], ["Se", "2m", 0.2726, 0, 0.7096], ["Se", "2n", 0.2919, 0.5, 0.2979]], "relaxed_in": "r²SCAN+rVV10", "starting_structure": "a calculated one from the Alexandria database"}, "values": {"filled_shells": {"K 3p": {"electrons_per_atom": 6.0, "centre_eV": -13.54, "lower_mark_eV": -14.1, "upper_mark_eV": -12.8}, "Zr 4d": {"electrons_per_atom": 2.5, "centre_eV": null, "lower_mark_eV": null, "upper_mark_eV": -1.5}, "Se 4p": {"electrons_per_atom": 5.1, "centre_eV": -1.81, "lower_mark_eV": -3.1, "upper_mark_eV": -0.7}}, "shares_within_0.3_eV_of_the_valence_band_top_percent": {"Se 4p": 94, "Sr 4d": 2, "Zr 4d": 2, "the rest": 2}, "shares_within_0.3_eV_of_the_conduction_band_bottom_percent": {"Zr 4d": 80, "Se 4p": 9, "Sr 4d": 2, "the rest": 10}, "shares_of_the_highest_filled_state_percent": {"Se 4p": 99, "the rest": 1}, "shares_of_the_lowest_empty_state_percent": {"Zr 4d": 80, "Sr 4d": 4, "Se 4p": 4, "the rest": 11}}, "ground_state": {"method": "r²SCAN+rVV10", "program": "our DFT code", "energy_above_hull_meV_per_atom": 27, "magnetic_order": "none"}, "notes_on_the_results": {"notes": ["Part of Zr 4d lies far down, among the s bands, which pull its lower mark down to −8.1 eV, and can pull its centre too, which comes out at −2.68 eV, so neither is given as a value.", "The highest energy at which K 3p holds most of the states is −12.88 eV, and the next band begins 0.20 eV above that.", "The remaining notes are on the crystal's structure and ground state.", "At its size, the gap in r²SCAN+rVV10 is typically 20 to 40% too narrow, by our tests, and can be under half the real one."]}, "run_times": {"this_property": ["Our DFT code, r²SCAN+rVV10 single point with density of states, 2 runs (8 atoms, 96 k-points, 896-point k-mesh for the density of states): 13 to 44 s each on 16 vCPUs.", "Of these, the runs added for the analysis of the shells (methods run: r²SCAN+rVV10) used 3.5 vCPU-minutes.", "Of these, the runs added for the analysis of the band edges (methods run: r²SCAN+rVV10) used 12 vCPU-minutes.", "A calculation may also rest on runs that weren't added for it."]}}